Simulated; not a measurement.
{"formula": "Zn3GaRhO6", "space_group": "R3m", "property": "relaxed structure and formation energy", "method": {"name": "r²SCAN", "program": "dft", "known_error": "On oxides and halides in our tests, it missed measured formation enthalpies by 0.07 eV per atom and volumes by 1% on average. Its competing phases and elements may have used one too. Put on one zero, their energies agreed within 0.13 meV per atom in nine of ten, but about one magnetic run in fifty ended in another state."}, "notes": ["A learned potential took the relaxation's first steps, and DFT finished it. No distortion of lower symmetry was looked for, except any that an order of spins or orbitals brings, so the crystal may be unstable against one.", "The hull is built from a list of measured and predicted phases of these elements, in the same method. Most of those were relaxed by a learned potential and then loosely by DFT, which in a few left the potential's cell as it was.", "In our tests the cohesive energies of 22 transition metals missed by 0.4 eV per atom on average, and a compound carries its elements' errors in proportion.", "A label such as Zn1 counts that element's sites, in the structure's order.", "Our list of phases has no other structure of this formula, so none was compared.", "The gap of an oxide of Zn, Cd, In or tetravalent Sn in r²SCAN is often half the real one."], "structure": {"cell": {"a": 3.224, "c": 41.029}, "sites": [["Zn", "3a", 0, 0, 0], ["Zn", "3a", 0, 0, 0.1286], ["Zn", "3a", 0, 0, 0.5258], ["Ga", "3a", 0, 0, 0.3976], ["Rh", "3a", 0, 0, 0.2629], ["O", "3a", 0, 0, 0.0644], ["O", "3a", 0, 0, 0.1766], ["O", "3a", 0, 0, 0.3493], ["O", "3a", 0, 0, 0.4461], ["O", "3a", 0, 0, 0.5735], ["O", "3a", 0, 0, 0.9524]], "relaxed_in": "r²SCAN", "before_relaxation": {"source": "a calculated one, made by putting other elements into a structure from the Materials Project or the Crystallography Open Database and relaxing it with the learned potential PET-OMat", "space_group": "R3m", "cell": {"a": 3.276, "c": 41.482}, "sites": [["Zn", "3a", 0, 0, 0], ["Zn", "3a", 0, 0, 0.1288], ["Zn", "3a", 0, 0, 0.5261], ["Ga", "3a", 0, 0, 0.3977], ["Rh", "3a", 0, 0, 0.2631], ["O", "3a", 0, 0, 0.0643], ["O", "3a", 0, 0, 0.1769], ["O", "3a", 0, 0, 0.3491], ["O", "3a", 0, 0, 0.4463], ["O", "3a", 0, 0, 0.5743], ["O", "3a", 0, 0, 0.9519]]}}, "values": {"formation_energy_eV_per_atom": -1.567, "energy_above_hull_meV_per_atom": 32, "cohesive_energy_eV_per_atom": 4.27, "band_gap_eV": 0.85, "gap_is_direct": false, "least_direct_gap_eV": 0.89, "density_g_per_cm3": 6.27, "volume_Å3_per_atom": 11.19, "magnetic_order": "none", "dimensions_of_bonding": 3, "is_polar": true, "nearest_neighbours_Å": {"Ga–O": 1.86, "Zn–O": 1.95, "Rh–O": 2.08}, "neighbours": {"Zn1, Zn2 and Zn3": "4 O at 1.95 to 1.97 Å [ZnO₄ tetrahedron; more O from 2.64 Å]", "Ga": "5 O (3 at 1.86 and 2 at 1.99 Å) [GaO₅ trigonal bipyramid]", "Rh": "6 O at 2.08 Å [RhO₆ octahedron, angles 79 to 101°]", "O1": "3 Ga at 1.86 Å", "O2": "4 Zn at 1.97 Å", "O3 and O4": "3 Zn at 1.97 Å and 1 Ga at 1.99 Å", "O5 and O6": "1 Zn at 1.95 to 1.96 Å and 3 Rh at 2.08 Å"}, "shortest_distances_of_other_pairs_Å": {"Zn–Zn": 3.21, "Ga–Ga": 3.22, "Rh–Rh": 3.22, "Zn–Ga": 3.23, "Zn–Rh": 3.44}, "lowest_mixture_of_other_formulas": [{"formula": "ZnO", "space_group": "P6_3mc", "share_of_atoms": 0.364, "formation_energy_eV_per_atom": -1.636, "structure_is_from": "the Materials Project"}, {"formula": "ZnGa2O4", "space_group": "Fd-3m", "share_of_atoms": 0.318, "formation_energy_eV_per_atom": -2.012, "structure_is_from": "the Materials Project"}, {"formula": "ZnRh2O4", "space_group": "Fd-3m", "share_of_atoms": 0.318, "formation_energy_eV_per_atom": -1.145, "structure_is_from": "the Materials Project"}], "energy_above_that_mixture_meV_per_atom": 32}, "notes_on_the_results": {"notes": ["Through its 4 O, Zn1 shares corners with 6 Zn (Zn–O–Zn 110°), 3 Ga and 3 Rh. Through its 4 O, Zn2 shares corners with 9 Zn (Zn–O–Zn 109 to 110°) and 3 Ga. Through its 4 O, Zn3 shares corners with 9 Zn (Zn–O–Zn 109 to 110°) and 3 Rh. Through its 5 O, Ga shares corners with 6 Zn and 6 Ga (Ga–O–Ga 120°). Through its 6 O, Rh shares edges with 6 Rh, and corners with 6 Zn.", "The formation energy is relative to hcp Zn, α-Ga, fcc Rh and O₂ molecules.", "No moments survive from a start with parallel spins.", "The band gap is indirect, from the zone-boundary point k = (0, 0, 1.5) to Γ. At their nearest, the two edges' k-points lie 0.23 Å⁻¹ apart. The least direct gap lies at Γ. Here k is in the reciprocal axes of the conventional cell."]}, "run_times": {"relaxation_and_ground_state": ["r²SCAN single point, 3 runs (11 atoms): from 10 s (100 k-points, spin-polarised) to 19 s (392 k-points) on 4 vCPUs (AMD EPYC), summing to 41 s.", "r²SCAN relaxation (11 atoms, 196 k-points, 5 steps): 14 s on 4 vCPUs (AMD EPYC).", "r²SCAN single point with band energies (11 atoms, 200 k-points, bands at 149 k-points): 7 s on 16 vCPUs (AMD EPYC).", "r²SCAN single point with band energies (11 atoms, 200 k-points, bands at 17 k-points): 11 s on 4 vCPUs (AMD EPYC).", "Together these used 6.3 vCPU-minutes."]}}